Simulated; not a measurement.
{"series": "A molecule breaks one of a surface atom's bonds (the etchant: Cl₂; the proton's relay: none; the atom's end groups: H; the atom's bonds to the solid: 3; the kind of bond: an end group's)", "what_changes": "the surface and its site", "about": "These values are gathered from the members' own records, and the series may have further members that aren't given here. A pair of members is compared in the methods that have both. The methods disagree on it if two put it in opposite orders, each by more than any stated margin, and it's otherwise too close to tell if one is within that margin. Signs are counted likewise. A percentage is null where the mean size is within the margin. Agreement between methods doesn't show that they're right.", "quantities": [{"quantity": "the reaction energy, in eV", "methods_and_checks": [{"for": ["Ge(110), with one H on each top Ge atom; site 1; (*Ge)(*GeH)₂GeH; bond to H", "Si(110), with one H on each top Si atom; site 1; (*Si)(*SiH)₂SiH; bond to H"], "about": "Plane-wave PAW DFT on slabs in VASP 6.6.1, with no zero-point terms. A learned potential proposed the structures, r²SCAN+rVV10 converged them, and any other method is a single point on those. Where 17 saddles from the same search were set against experiments, mostly for small molecules on silicon and metals, r²SCAN+rVV10's energy from the gas was off by 0.38 eV on average (70% of their mean size), and too low in 16. Against seven measured activation energies of eliminations from silanes, halodisilanes and germanes in the gas, r²SCAN+rVV10 with zero-point terms was off by 0.18 eV on average (8%), and missed our mark on the changes between like reactions (0.28 eV off, or about 100% of their mean size). On those molecules ωB97M-V (7%) and CCSD(T) (5%) met our marks. The highest step of one atom's removal didn't predict the measured activation energies of eight whole etches of Si and SiO₂, and missed our mark. Three of those, all by halogens or their atoms, had a stage for which no path to a stable product was found, and the other five were off by 0.8 eV on average (about 80%). These checks, and any counts of repeated searches, are from calculations in our DFT code, another code. The quickest 26 of 28 steps that were searched afresh in both codes had the same sort of outcome, though in one a search found only a part of the path. Their r²SCAN+rVV10 barriers and other energies differed by a mean 0.018 eV (under 2%), and by at most 0.05 eV but for two reaction energies (0.13 and 0.28 eV), whose searches probably found different products. The other 2 weren't compared. RPBE has no dispersion term, so can put a state that dispersion binds, as it does a large adsorbed molecule, far too high. The methods' agreement is therefore also counted without it."}, {"for": ["Ge(111), with one H on each top Ge atom; site 1; (*Ge)₃GeH; bond to H"], "about": "Plane-wave PAW DFT on slabs in VASP 6.6.1, with no zero-point terms. A learned potential proposed the structures, r²SCAN+rVV10 converged them, and any other method is a single point on those. Where 17 saddles from the same search were set against experiments, mostly for small molecules on silicon and metals, r²SCAN+rVV10's energy from the gas was off by 0.38 eV on average (70% of their mean size), and too low in 16. Against seven measured activation energies of eliminations from silanes, halodisilanes and germanes in the gas, r²SCAN+rVV10 with zero-point terms was off by 0.18 eV on average (8%), and missed our mark on the changes between like reactions (0.28 eV off, or about 100% of their mean size). On those molecules ωB97M-V (7%) and CCSD(T) (5%) met our marks. The highest step of one atom's removal didn't predict the measured activation energies of eight whole etches of Si and SiO₂, and missed our mark. Three of those, all by halogens or their atoms, had a stage for which no path to a stable product was found, and the other five were off by 0.8 eV on average (about 80%). These checks, and any counts of repeated searches, are from calculations in our DFT code, another code. The quickest 26 of 28 steps that were searched afresh in both codes had the same sort of outcome, though in one a search found only a part of the path. Their r²SCAN+rVV10 barriers and other energies differed by a mean 0.018 eV (under 2%), and by at most 0.05 eV but for two reaction energies (0.13 and 0.28 eV), whose searches probably found different products. The other 2 weren't compared. RPBE has no dispersion term, so can put a state that dispersion binds, as it does a large adsorbed molecule, far too high. The methods' agreement is therefore also counted without it. A value “on a cluster” is a hybrid's on the slab, corrected to the named method on a cluster that is cut from it, and so isn't independent of that hybrid's."}], "members": [{"member": "Ge(110), with one H on each top Ge atom; site 1; (*Ge)(*GeH)₂GeH; bond to H", "note": "Its own record lists a doubt.", "r²SCAN+rVV10": -2.66, "HSE06-D3(BJ)": -2.64, "rev-vdW-DF2": -2.49, "RPBE": -2.31}, {"member": "Ge(111), with one H on each top Ge atom; site 1; (*Ge)₃GeH; bond to H", "note": "Its own record lists a doubt. A search for the etchant's first reaction there has a record of its own.", "r²SCAN+rVV10": -2.68, "CCSD(T) on a cluster": -2.65, "HSE06-D3(BJ)": -2.66, "rev-vdW-DF2": -2.5, "RPBE": -2.37, "ωB97M-V on a cluster": -2.66}, {"member": "Si(110), with one H on each top Si atom; site 1; (*Si)(*SiH)₂SiH; bond to H", "note": "Its own record lists a doubt. A search for the etchant's first reaction there has a record of its own.", "r²SCAN+rVV10": -2.76, "HSE06-D3(BJ)": -2.76, "rev-vdW-DF2": -2.57, "RPBE": -2.36}], "agreement": {"margin": 0.03, "all methods but RPBE and CCSD(T) on a cluster and ωB97M-V on a cluster": {"on_each_member's_sign": {"agree": 3, "disagree": 0}, "on_each_pair's_order": {"agree": 2, "disagree": 0, "too_close_to_tell": 1}}, "all methods": {"on_each_member's_sign": {"agree": 3, "disagree": 0}, "on_each_pair's_order": {"agree": 1, "disagree": 0, "too_close_to_tell": 2}}, "HSE06-D3(BJ) against r²SCAN+rVV10": {"on_each_member's_sign": {"agree": 3, "disagree": 0}, "on_each_pair's_order": {"agree": 2, "disagree": 0, "too_close_to_tell": 1}, "mean_difference": 0.0133, "mean_absolute_difference_as_percent_of_the_mean_size": 0.5, "mean_absolute_difference_in_changes_between_members_as_percent_of_their_mean_size": 20.0}, "rev-vdW-DF2 against r²SCAN+rVV10": {"on_each_member's_sign": {"agree": 3, "disagree": 0}, "on_each_pair's_order": {"agree": 2, "disagree": 0, "too_close_to_tell": 1}, "mean_difference": 0.18, "mean_absolute_difference_as_percent_of_the_mean_size": 6.7, "mean_absolute_difference_in_changes_between_members_as_percent_of_their_mean_size": 20.0}, "RPBE against r²SCAN+rVV10": {"on_each_member's_sign": {"agree": 3, "disagree": 0}, "on_each_pair's_order": {"agree": 1, "disagree": 0, "too_close_to_tell": 2}, "mean_difference": 0.353, "mean_absolute_difference_as_percent_of_the_mean_size": 13.1, "mean_absolute_difference_in_changes_between_members_as_percent_of_their_mean_size": 90.0}}}]}